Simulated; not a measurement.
{"material": "amorphous Ga₀.₆Y₀.₄O₁.₅ on SiGe", "family": "amorphous insulators on silicon, germanium and other cubic channels", "design": {"channel": "SiGe", "host": "Ga", "guest": "Y", "share": 0.4, "nitrogen": 0}, "what": "one periodic stack of amorphous Ga₀.₆Y₀.₄O₁.₅ and SiGe(001), with two interfaces", "formula": "Ga31Y21Ge44O94Si44", "method": "A stack is periodic, with two abrupt interfaces on SiGe(001), and has no native oxide, interlayer, hydrogen or fixed charge. The insulator has just enough extra anions to take the electrons of the faces' cut bonds. The channel is an unstrained, ordered cell of eight atoms, and not a random alloy. The insulator was melted and quenched between the faces by the learned potential PET-MAD, with every mass set to 25 u, under restraints that keep the channel whole, its back bonds free of anions, the anions apart and the film unpolarised. Then r²SCAN relaxed it for up to about eight steps at one k-point, with the channel's inner planes held, and lined up the two sides by the potentials at their atoms. The insulator's edges are medians over 6 cells of the glass alone, which PET-MAD quenched and r²SCAN relaxed. They are from PBE0 with 1/ε∞ of exact exchange, in one snapshot of PET-MAD's zero-point and 300 K vibrations. The channel's edges are HSE06's at r²SCAN's lattice, with the valence edge raised as spin–orbit coupling raises r²SCAN's. The code is our DFT code, but for the channel's lattice and spin–orbit shift and the glass's ε∞, which are VASP's.", "check_against_measurements": {"summary": "This method failed its check, against internal photoemission from one group on 12 channels and photoemission from seven groups on silicon. Between channels, a change in the insulator's conduction edge over the channel's valence edge was 0.68 eV off (root mean square), where 0.5 was allowed and predicting no change gives 0.70. A change of insulator was 0.69 eV off for electrons, against 0.64, and 0.87 for holes, against 0.92. Without silica, both were about twice as far off as predicting no change. Against internal photoemission, the conduction edges of insulators other than silica lay 0.5 eV too low on silicon, on average, and 0.5 eV too high on germanium. Barriers for holes were 0.7 eV too high on average, and Al₂O₃'s and HfO₂'s on silicon 0.9 to 2.3 eV too high. Nine of the alloy channels weren't compared, SiGe among them. The channel's gap, which the barrier for electrons subtracts, is unchecked, as are the density, the permittivity and the bonds.", "properties": {}}, "caveats": ["The potential feels no long-range field, and it sets where the ions near the interface end up, and so the interface's dipole. Melting eight pairs again in r²SCAN moved their mean barriers by up to 0.7 eV, and the standard errors leave that out.", "A stack has a gap if r²SCAN gives it over 0.3 eV at its one k-point. The others are averaged in, and the mean is unsound if they are the majority.", "By our own rule, a cell is partly crystallised if its cations' strongest Bragg peak is over half a perfect crystal's. Glassy ones have 0.15 to 0.4 of it, and some lie between.", "The hybrid's gaps of these glasses can miss those of real films by about 2 eV either way. Silica's is 9.9 eV against a measured 8.9 (Afanas'ev and Stesmans, 2000)."], "this_stack": {"electron_barrier_ev": 0.762, "hole_barrier_ev": 3.667, "r2scan_gap_at_one_k_point_ev": 0.835}, "mean_of_all_stacks": {"electron_barrier_ev": 0.778, "hole_barrier_ev": 3.65, "percent_with_a_gap": 100.0}, "partly_crystallised": false, "strongest_bragg_peak_of_the_cations": 0.208, "mean_atom_of_the_channel_faces": {"bonds_to_insulator_anions": 2.062, "bonds_to_insulator_cations": 0.0, "bonds_along_the_face": 0.0, "share_with_under_four_bonds": 0.0}, "largest_force_left_ev_angstrom": 0.089, "quench_ps": 14.4, "structure_from_learned_potential": {"lattice_angstrom": [[11.106, 0.0, 0.0], [0.0, 11.106, 0.0], [0.0, 0.0, 32.423]], "sites_fractional": [["Si", 0.0466, 0.032, 0.4302], ["Ge", 0.2622, 0.2571, 0.4244], ["Si", 0.0155, 0.5159, 0.4249], ["Ge", 0.2223, 0.7268, 0.4283], ["Si", 0.5283, 0.0172, 0.4255], ["Ge", 0.7402, 0.2291, 0.4292], ["Si", 0.537, 0.5261, 0.4321], ["Ge", 0.7454, 0.7403, 0.4257], ["Si", 0.1286, 0.3843, 0.3835], ["Ge", 0.3925, 0.1269, 0.3834], ["Si", 0.124, 0.879, 0.386], ["Ge", 0.3858, 0.6235, 0.3893], ["Si", 0.628, 0.3804, 0.3878], ["Ge", 0.892, 0.1238, 0.388], ["Si", 0.6243, 0.8743, 0.3841], ["Ge", 0.8839, 0.6274, 0.3827], ["Si", 0.0065, 0.2529, 0.3431], ["Ge", 0.2518, 0.0031, 0.3433], ["Si", 0.005, 0.7559, 0.342], ["Ge", 0.2555, 0.5069, 0.3427], ["Si", 0.5099, 0.257, 0.3423], ["Ge", 0.7532, 0.0027, 0.3439], ["Si", 0.501, 0.7501, 0.3432], ["Ge", 0.7507, 0.5014, 0.3428], ["Si", 0.1223, 0.125, 0.2997], ["Ge", 0.3778, 0.375, 0.2997], ["Si", 0.1223, 0.625, 0.2997], ["Ge", 0.3778, 0.875, 0.2997], ["Si", 0.6223, 0.125, 0.2997], ["Ge", 0.8778, 0.375, 0.2997], ["Si", 0.6223, 0.625, 0.2997], ["Ge", 0.8778, 0.875, 0.2997], ["Si", 0.0027, 0.0, 0.2569], ["Ge", 0.2472, 0.25, 0.2569], ["Si", 0.0027, 0.5, 0.2569], ["Ge", 0.2472, 0.75, 0.2569], ["Si", 0.5027, 0.0, 0.2569], ["Ge", 0.7472, 0.25, 0.2569], ["Si", 0.5027, 0.5, 0.2569], ["Ge", 0.7472, 0.75, 0.2569], ["Si", 0.1223, 0.375, 0.2141], ["Ge", 0.3778, 0.125, 0.2141], ["Si", 0.1223, 0.875, 0.2141], ["Ge", 0.3778, 0.625, 0.2141], ["Si", 0.6223, 0.375, 0.2141], ["Ge", 0.8778, 0.125, 0.2141], ["Si", 0.6223, 0.875, 0.2141], ["Ge", 0.8778, 0.625, 0.2141], ["Si", 0.0027, 0.25, 0.1713], ["Ge", 0.2472, 0.0, 0.1713], ["Si", 0.0027, 0.75, 0.1713], ["Ge", 0.2472, 0.5, 0.1713], ["Si", 0.5027, 0.25, 0.1713], ["Ge", 0.7472, 0.0, 0.1713], ["Si", 0.5027, 0.75, 0.1713], ["Ge", 0.7472, 0.5, 0.1713], ["Si", 0.1223, 0.125, 0.1285], ["Ge", 0.3778, 0.375, 0.1285], ["Si", 0.1223, 0.625, 0.1285], ["Ge", 0.3778, 0.875, 0.1285], ["Si", 0.6223, 0.125, 0.1285], ["Ge", 0.8778, 0.375, 0.1285], ["Si", 0.6223, 0.625, 0.1285], ["Ge", 0.8778, 0.875, 0.1285], ["Si", 0.0045, 0.9995, 0.082], ["Ge", 0.2443, 0.2518, 0.0851], ["Si", 0.9993, 0.5029, 0.0851], ["Ge", 0.2475, 0.7506, 0.083], ["Si", 0.5061, 0.9977, 0.0873], ["Ge", 0.753, 0.2436, 0.0842], ["Si", 0.503, 0.5028, 0.0831], ["Ge", 0.7436, 0.7523, 0.0835], ["Si", 0.1149, 0.3745, 0.0422], ["Ge", 0.3855, 0.1294, 0.0467], ["Si", 0.1233, 0.8734, 0.0368], ["Ge", 0.3841, 0.6336, 0.0375], ["Si", 0.6198, 0.3661, 0.043], ["Ge", 0.8832, 0.1228, 0.0362], ["Si", 0.6016, 0.8639, 0.0423], ["Ge", 0.8774, 0.627, 0.0398], ["Si", 0.9895, 0.2749, 0.9929], ["Ge", 0.2783, 0.9993, 0.0007], ["Si", 0.0204, 0.7238, 0.9944], ["Ge", 0.2302, 0.5144, 0.0], ["Si", 0.5147, 0.2294, 0.9995], ["Ge", 0.7164, 0.0072, 0.0015], ["Si", 0.4466, 0.7599, 0.979], ["Ge", 0.761, 0.4703, 0.9996], ["O", 0.9991, 0.6812, 0.6251], ["O", 0.9494, 0.2449, 0.8535], ["O", 0.498, 0.5375, 0.9004], ["Ga", 0.0827, 0.8633, 0.8417], ["Ga", 0.9716, 0.2433, 0.5816], ["O", 0.7285, 0.5277, 0.6136], ["Y", 0.6011, 0.216, 0.6762], ["O", 0.4871, 0.8602, 0.6502], ["O", 0.0511, 0.1043, 0.5599], ["Y", 0.0521, 0.3291, 0.8041], ["O", 0.2992, 0.2866, 0.4787], ["O", 0.3846, 0.7766, 0.5555], ["O", 0.0327, 0.3887, 0.6084], ["O", 0.2576, 0.0757, 0.9527], ["O", 0.4204, 0.8438, 0.8532], ["O", 0.548, 0.4035, 0.6492], ["O", 0.3622, 0.0374, 0.7825], ["Ga", 0.34, 0.5794, 0.9139], ["Ga", 0.8231, 0.0673, 0.61], ["O", 0.0097, 0.3174, 0.529], ["Y", 0.3287, 0.919, 0.9083], ["Y", 0.3635, 0.7131, 0.6879], ["O", 0.8005, 0.1864, 0.5686], ["O", 0.4881, 0.0505, 0.8971], ["O", 0.7596, 0.3293, 0.6902], ["O", 0.8127, 0.9835, 0.7303], ["Ga", 0.4297, 0.3567, 0.5104], ["O", 0.0049, 0.7231, 0.8589], ["Y", 0.9327, 0.8577, 0.5163], ["Ga", 0.3451, 0.1873, 0.7562], ["Y", 0.7588, 0.7912, 0.8343], ["Y", 0.8741, 0.3505, 0.9044], ["O", 0.0817, 0.0242, 0.7538], ["Y", 0.369, 0.0121, 0.672], ["O", 0.162, 0.3987, 0.8563], ["Y", 0.565, 0.3376, 0.902], ["Y", 0.5122, 0.999, 0.8314], ["O", 0.4031, 0.481, 0.8019], ["O", 0.8728, 0.3605, 0.9792], ["Y", 0.6779, 0.8926, 0.6813], ["O", 0.3024, 0.0202, 0.5306], ["O", 0.7578, 0.6827, 0.8919], ["O", 0.9999, 0.7738, 0.736], ["Y", 0.7168, 0.4926, 0.8063], ["Y", 0.154, 0.1681, 0.5116], ["Ga", 0.3897, 0.6148, 0.5674], ["O", 0.2548, 0.8766, 0.7112], ["Ga", 0.8749, 0.3743, 0.5031], ["O", 0.2464, 0.2777, 0.7893], ["O", 0.1942, 0.8173, 0.8003], ["O", 0.217, 0.5768, 0.5725], ["O", 0.8928, 0.9277, 0.5839], ["Ga", 0.9485, 0.9231, 0.758], ["O", 0.1191, 0.6211, 0.983], ["O", 0.4025, 0.9034, 0.979], ["Ga", 0.266, 0.8547, 0.5256], ["Ga", 0.8784, 0.3576, 0.7266], ["O", 0.2692, 0.4623, 0.9479], ["O", 0.4251, 0.5947, 0.6259], ["O", 0.2567, 0.2817, 0.5631], ["Y", 0.0785, 0.1251, 0.6926], ["Y", 0.812, 0.1117, 0.8422], ["O", 0.8263, 0.6518, 0.7902], ["O", 0.3869, 0.2974, 0.8746], ["O", 0.9075, 0.532, 0.7123], ["O", 0.7153, 0.4084, 0.8653], ["O", 0.6614, 0.1307, 0.7993], ["O", 0.6141, 0.1309, 0.983], ["O", 0.3477, 0.724, 0.9416], ["Ga", 0.096, 0.5628, 0.855], ["Ga", 0.3116, 0.3726, 0.8317], ["O", 0.2666, 0.1379, 0.7102], ["O", 0.6972, 0.9607, 0.8639], ["O", 0.691, 0.0565, 0.6406], ["O", 0.1162, 0.8232, 0.5524], ["O", 0.0629, 0.5356, 0.7963], ["Ga", 0.6319, 0.6181, 0.9225], ["O", 0.0339, 0.3161, 0.7116], ["O", 0.7748, 0.2391, 0.4847], ["O", 0.703, 0.4819, 0.9473], ["Ga", 0.5908, 0.7255, 0.761], ["O", 0.2114, 0.0991, 0.6346], ["O", 0.446, 0.1686, 0.6349], ["O", 0.1104, 0.6141, 0.4442], ["O", 0.9343, 0.4355, 0.4548], ["O", 0.169, 0.6416, 0.6855], ["O", 0.5974, 0.6623, 0.8139], ["O", 0.9242, 0.9258, 0.8156], ["Ga", 0.3917, 0.452, 0.6588], ["O", 0.4772, 0.4633, 0.4711], ["O", 0.6044, 0.0115, 0.5435], ["Y", 0.3722, 0.6921, 0.8165], ["Ga", 0.7455, 0.5838, 0.5576], ["Y", 0.0892, 0.9723, 0.6067], ["Ga", 0.4612, 0.0534, 0.516], ["Ga", 0.1778, 0.4168, 0.5833], ["O", 0.4439, 0.4533, 0.5589], ["O", 0.4622, 0.9736, 0.4668], ["O", 0.0243, 0.9347, 0.6699], ["O", 0.5767, 0.7279, 0.9597], ["O", 0.564, 0.0422, 0.7113], ["O", 0.5197, 0.2162, 0.5188], ["O", 0.1466, 0.1419, 0.4391], ["O", 0.2198, 0.8191, 0.6314], ["Y", 0.0625, 0.4841, 0.6705], ["Ga", 0.9641, 0.6267, 0.7619], ["O", 0.655, 0.7116, 0.7088], ["O", 0.1645, 0.953, 0.8771], ["O", 0.7222, 0.7946, 0.6251], ["O", 0.9753, 0.52, 0.8948], ["O", 0.2567, 0.3798, 0.6383], ["Y", 0.5626, 0.8413, 0.5876], ["Ga", 0.6474, 0.0406, 0.9149], ["O", 0.8184, 0.8066, 0.4673], ["O", 0.5838, 0.6472, 0.5647], ["O", 0.7198, 0.1896, 0.8991], ["O", 0.6332, 0.8819, 0.7827], ["O", 0.2573, 0.7915, 0.4753], ["O", 0.6331, 0.1118, 0.4385], ["Ga", 0.5668, 0.5034, 0.6018], ["Ga", 0.1077, 0.8013, 0.6888], ["Ga", 0.8702, 0.7672, 0.6052], ["O", 0.6358, 0.6284, 0.4432], ["O", 0.9563, 0.7621, 0.9519], ["Ga", 0.4641, 0.4387, 0.7508], ["O", 0.6215, 0.4875, 0.7458], ["O", 0.4272, 0.7329, 0.7516], ["O", 0.8613, 0.3594, 0.7813], ["O", 0.38, 0.5176, 0.7088], ["Ga", 0.6816, 0.1676, 0.5298], ["O", 0.2523, 0.6194, 0.8672], ["Ga", 0.2315, 0.9416, 0.7651], ["Ga", 0.1438, 0.7111, 0.5977], ["Y", 0.2575, 0.2633, 0.9283], ["O", 0.4489, 0.2851, 0.9591], ["Ga", 0.669, 0.0284, 0.7566], ["O", 0.7518, 0.4547, 0.5254], ["Ga", 0.3041, 0.2231, 0.6153], ["Y", 0.71, 0.5304, 0.6857], ["O", 0.4691, 0.2794, 0.7337], ["O", 0.057, 0.2618, 0.9489], ["Ga", 0.9203, 0.6735, 0.9068], ["O", 0.9548, 0.1485, 0.6317], ["O", 0.7427, 0.9596, 0.9508], ["O", 0.8537, 0.7046, 0.552], ["O", 0.0207, 0.9965, 0.4777]]}, "structure_after_r2scan": {"lattice_angstrom": [[11.106, 0.0, 0.0], [0.0, 11.106, 0.0], [0.0, 0.0, 32.423]], "sites_fractional": [["Si", 0.0424, 0.0226, 0.4312], ["Ge", 0.253, 0.2493, 0.4261], ["Si", 0.0137, 0.514, 0.4261], ["Ge", 0.2211, 0.7225, 0.429], ["Si", 0.5224, 0.0149, 0.4266], ["Ge", 0.7343, 0.2204, 0.43], ["Si", 0.5327, 0.5192, 0.4318], ["Ge", 0.7349, 0.735, 0.4268], ["Si", 0.1251, 0.3797, 0.3851], ["Ge", 0.3889, 0.1272, 0.3845], ["Si", 0.124, 0.8737, 0.3868], ["Ge", 0.3829, 0.6212, 0.3898], ["Si", 0.6273, 0.3752, 0.3884], ["Ge", 0.8888, 0.1191, 0.3892], ["Si", 0.6191, 0.871, 0.3854], ["Ge", 0.8798, 0.6267, 0.3845], ["Si", 0.0036, 0.2498, 0.3436], ["Ge", 0.2499, 0.0008, 0.3435], ["Si", 0.0019, 0.7533, 0.3423], ["Ge", 0.2527, 0.5028, 0.3431], ["Si", 0.5073, 0.2553, 0.3424], ["Ge", 0.7495, 0.9988, 0.3443], ["Si", 0.4983, 0.7483, 0.3431], ["Ge", 0.7494, 0.4989, 0.3431], ["Si", 0.1223, 0.125, 0.2997], ["Ge", 0.3778, 0.375, 0.2997], ["Si", 0.1223, 0.625, 0.2997], ["Ge", 0.3778, 0.875, 0.2997], ["Si", 0.6223, 0.125, 0.2997], ["Ge", 0.8778, 0.375, 0.2997], ["Si", 0.6223, 0.625, 0.2997], ["Ge", 0.8778, 0.875, 0.2997], ["Si", 0.0027, 0.0, 0.2569], ["Ge", 0.2472, 0.25, 0.2569], ["Si", 0.0027, 0.5, 0.2569], ["Ge", 0.2472, 0.75, 0.2569], ["Si", 0.5027, 0.0, 0.2569], ["Ge", 0.7472, 0.25, 0.2569], ["Si", 0.5027, 0.5, 0.2569], ["Ge", 0.7472, 0.75, 0.2569], ["Si", 0.1223, 0.375, 0.2141], ["Ge", 0.3778, 0.125, 0.2141], ["Si", 0.1223, 0.875, 0.2141], ["Ge", 0.3778, 0.625, 0.2141], ["Si", 0.6223, 0.375, 0.2141], ["Ge", 0.8778, 0.125, 0.2141], ["Si", 0.6223, 0.875, 0.2141], ["Ge", 0.8778, 0.625, 0.2141], ["Si", 0.0027, 0.25, 0.1713], ["Ge", 0.2472, 0.0, 0.1713], ["Si", 0.0027, 0.75, 0.1713], ["Ge", 0.2472, 0.5, 0.1713], ["Si", 0.5027, 0.25, 0.1713], ["Ge", 0.7472, 0.0, 0.1713], ["Si", 0.5027, 0.75, 0.1713], ["Ge", 0.7472, 0.5, 0.1713], ["Si", 0.1223, 0.125, 0.1285], ["Ge", 0.3778, 0.375, 0.1285], ["Si", 0.1223, 0.625, 0.1285], ["Ge", 0.3778, 0.875, 0.1285], ["Si", 0.6223, 0.125, 0.1285], ["Ge", 0.8778, 0.375, 0.1285], ["Si", 0.6223, 0.625, 0.1285], ["Ge", 0.8778, 0.875, 0.1285], ["Si", 0.0019, 1.0, 0.0827], ["Ge", 0.2425, 0.2524, 0.0863], ["Si", 0.9969, 0.5031, 0.0857], ["Ge", 0.2455, 0.7506, 0.0835], ["Si", 0.5055, 0.9973, 0.0877], ["Ge", 0.7515, 0.244, 0.0845], ["Si", 0.5006, 0.5038, 0.0841], ["Ge", 0.7412, 0.7538, 0.0843], ["Si", 0.1101, 0.3709, 0.0437], ["Ge", 0.3796, 0.1268, 0.0483], ["Si", 0.1173, 0.8711, 0.0377], ["Ge", 0.3779, 0.6291, 0.0386], ["Si", 0.614, 0.3654, 0.0442], ["Ge", 0.877, 0.1184, 0.0365], ["Si", 0.5954, 0.859, 0.0425], ["Ge", 0.8707, 0.6246, 0.0409], ["Si", 0.9827, 0.2718, 0.9963], ["Ge", 0.2726, 0.9948, 0.0031], ["Si", 0.0133, 0.7199, 0.9964], ["Ge", 0.2227, 0.5103, 0.0028], ["Si", 0.508, 0.2266, 0.002], ["Ge", 0.7083, 0.0035, 0.0031], ["Si", 0.4411, 0.7545, 0.9823], ["Ge", 0.7558, 0.4672, 0.0016], ["O", 0.977, 0.6752, 0.6267], ["O", 0.9313, 0.2371, 0.8563], ["O", 0.4871, 0.5294, 0.9037], ["Ga", 0.0666, 0.8552, 0.8429], ["Ga", 0.9495, 0.2251, 0.5847], ["O", 0.7104, 0.5192, 0.6163], ["Y", 0.5799, 0.2074, 0.6773], ["O", 0.4662, 0.848, 0.6512], ["O", 0.0314, 0.0949, 0.56], ["Y", 0.0346, 0.3183, 0.8062], ["O", 0.2889, 0.2771, 0.4814], ["O", 0.36, 0.7525, 0.5591], ["O", 0.0081, 0.3682, 0.6117], ["O", 0.2489, 0.0694, 0.9551], ["O", 0.4053, 0.833, 0.8555], ["O", 0.5305, 0.396, 0.6503], ["O", 0.341, 0.0267, 0.7845], ["Ga", 0.3294, 0.5744, 0.9164], ["Ga", 0.799, 0.0526, 0.6111], ["O", 0.007, 0.3215, 0.5328], ["Y", 0.3137, 0.9089, 0.9108], ["Y", 0.341, 0.7023, 0.6887], ["O", 0.7842, 0.1752, 0.5703], ["O", 0.4723, 0.0405, 0.8988], ["O", 0.7387, 0.3186, 0.6929], ["O", 0.7909, 0.9716, 0.7326], ["Ga", 0.4228, 0.3492, 0.5093], ["O", 0.9958, 0.7134, 0.8616], ["Y", 0.9148, 0.8529, 0.5171], ["Ga", 0.3246, 0.1768, 0.7578], ["Y", 0.7389, 0.7832, 0.8353], ["Y", 0.8579, 0.3447, 0.9069], ["O", 0.0594, 0.012, 0.7555], ["Y", 0.3499, 0.0037, 0.673], ["O", 0.1451, 0.3897, 0.8583], ["Y", 0.5492, 0.3306, 0.9033], ["Y", 0.4912, 0.9902, 0.8329], ["O", 0.385, 0.4725, 0.8034], ["O", 0.8666, 0.3571, 0.982], ["Y", 0.6539, 0.8821, 0.6821], ["O", 0.2954, 0.0046, 0.5341], ["O", 0.7451, 0.6786, 0.8933], ["O", 0.9806, 0.7616, 0.7375], ["Y", 0.7011, 0.4843, 0.8078], ["Y", 0.1524, 0.1471, 0.5141], ["Ga", 0.3516, 0.5902, 0.5692], ["O", 0.2328, 0.8652, 0.7114], ["Ga", 0.8683, 0.3704, 0.5036], ["O", 0.2285, 0.2664, 0.7921], ["O", 0.1779, 0.8091, 0.8016], ["O", 0.1818, 0.5565, 0.5727], ["O", 0.872, 0.9169, 0.5852], ["Ga", 0.9276, 0.9096, 0.7594], ["O", 0.1152, 0.6203, 0.9858], ["O", 0.3939, 0.8974, 0.9818], ["Ga", 0.2522, 0.8398, 0.5271], ["Ga", 0.8596, 0.3452, 0.7287], ["O", 0.2603, 0.4569, 0.9507], ["O", 0.3994, 0.579, 0.626], ["O", 0.2297, 0.273, 0.5667], ["Y", 0.0573, 0.1089, 0.6942], ["Y", 0.7907, 0.1097, 0.8423], ["O", 0.8121, 0.642, 0.7929], ["O", 0.3715, 0.2917, 0.8766], ["O", 0.8921, 0.5163, 0.7148], ["O", 0.7007, 0.4027, 0.8673], ["O", 0.6365, 0.1219, 0.8003], ["O", 0.608, 0.1292, 0.9864], ["O", 0.3411, 0.7185, 0.9442], ["Ga", 0.0813, 0.5536, 0.8574], ["Ga", 0.2943, 0.3642, 0.8334], ["O", 0.2448, 0.1215, 0.7132], ["O", 0.6811, 0.9547, 0.8646], ["O", 0.671, 0.0497, 0.6435], ["O", 0.0993, 0.8135, 0.5527], ["O", 0.0444, 0.5241, 0.7986], ["Ga", 0.6219, 0.6109, 0.9243], ["O", 0.014, 0.2983, 0.7145], ["O", 0.7737, 0.2324, 0.4861], ["O", 0.6993, 0.4778, 0.9491], ["Ga", 0.57, 0.7166, 0.7619], ["O", 0.1898, 0.0861, 0.6364], ["O", 0.4192, 0.1648, 0.6382], ["O", 0.1092, 0.6107, 0.4458], ["O", 0.9335, 0.4402, 0.4587], ["O", 0.1477, 0.6262, 0.6883], ["O", 0.5802, 0.6536, 0.8149], ["O", 0.9069, 0.9139, 0.8173], ["Ga", 0.3726, 0.4377, 0.661], ["O", 0.4713, 0.4545, 0.4706], ["O", 0.5937, 0.0013, 0.5447], ["Y", 0.354, 0.6847, 0.8179], ["Ga", 0.7321, 0.572, 0.5596], ["Y", 0.0683, 0.9601, 0.608], ["Ga", 0.4526, 0.0448, 0.5169], ["Ga", 0.1189, 0.399, 0.5703], ["O", 0.4271, 0.4426, 0.5584], ["O", 0.4484, 0.9727, 0.4669], ["O", 0.0031, 0.9201, 0.671], ["O", 0.57, 0.72, 0.9622], ["O", 0.5411, 0.032, 0.7128], ["O", 0.5102, 0.2085, 0.5205], ["O", 0.1402, 0.1337, 0.4423], ["O", 0.1954, 0.8013, 0.6324], ["Y", 0.0551, 0.4601, 0.6722], ["Ga", 0.9471, 0.6139, 0.7629], ["O", 0.6393, 0.7012, 0.7106], ["O", 0.1495, 0.9402, 0.8795], ["O", 0.7002, 0.7868, 0.626], ["O", 0.9604, 0.512, 0.8976], ["O", 0.233, 0.3634, 0.6485], ["Y", 0.5398, 0.8225, 0.5875], ["Ga", 0.6327, 0.0321, 0.9155], ["O", 0.7995, 0.8036, 0.47], ["O", 0.5739, 0.6355, 0.5657], ["O", 0.7011, 0.1834, 0.8998], ["O", 0.6106, 0.8732, 0.7845], ["O", 0.2621, 0.7791, 0.4769], ["O", 0.6287, 0.1045, 0.4439], ["Ga", 0.5474, 0.4978, 0.6027], ["Ga", 0.085, 0.7848, 0.6887], ["Ga", 0.8476, 0.7566, 0.6059], ["O", 0.6317, 0.6194, 0.4457], ["O", 0.9458, 0.7538, 0.9539], ["Ga", 0.4471, 0.4298, 0.7524], ["O", 0.6048, 0.4772, 0.748], ["O", 0.4069, 0.7261, 0.7527], ["O", 0.8418, 0.3428, 0.7837], ["O", 0.3702, 0.5122, 0.7101], ["Ga", 0.6719, 0.1594, 0.5289], ["O", 0.2396, 0.6095, 0.8697], ["Ga", 0.2114, 0.9316, 0.765], ["Ga", 0.1181, 0.698, 0.5972], ["Y", 0.246, 0.2573, 0.9312], ["O", 0.441, 0.2798, 0.9613], ["Ga", 0.6465, 0.0187, 0.7578], ["O", 0.7467, 0.4366, 0.5311], ["Ga", 0.2741, 0.2215, 0.6195], ["Y", 0.6929, 0.5188, 0.6872], ["O", 0.4479, 0.2699, 0.7356], ["O", 0.0503, 0.2545, 0.9525], ["Ga", 0.9073, 0.6672, 0.9085], ["O", 0.9344, 0.1276, 0.6334], ["O", 0.7298, 0.9565, 0.9519], ["O", 0.8403, 0.6932, 0.5529], ["O", 0.0176, 0.9827, 0.4788]]}, "definitions": "The barrier for holes is the channel's valence edge less the insulator's, and that for electrons is the insulator's conduction edge less the channel's. By our own rule, the glass's valence edge passes over one filled level for every 20 anions, which in oxides usually puts it 0.2 to 0.7 eV under the highest, and with nitrogen can put it further. Its conduction edge passes over up to as many empty levels that are spread over fewer than ten atoms.", "run_times": ["r²SCAN and HSE06 on the channel's crystal in our DFT code (8 atoms): 40 s on 16 vCPUs (AMD EPYC).", "melt, quench and vibrations of the glass with PET-MAD, 6 runs (110 atoms): 1,584 to 2,793 s each on 4 vCPUs (AMD EPYC).", "r²SCAN relaxation of the glass in our DFT code, 6 runs (110 atoms): 148 to 642 s each on 16 vCPUs (AMD EPYC).", "levels of the glass in our DFT code, once with HSE06 and twice with dielectric-dependent PBE0, 6 runs (110 atoms): 291 to 576 s each on 16 vCPUs (AMD EPYC).", "melt and quench of the insulator on the channel with PET-MAD, 10 runs (234 atoms): 599 to 1,434 s each on 16 vCPUs (AMD EPYC, Intel Xeon).", "r²SCAN relaxation of the stack in our DFT code, 10 runs (234 atoms): 164 to 559 s each on 16 vCPUs (AMD EPYC, Intel Xeon)."]}